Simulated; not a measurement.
{"formula": "Sc3InS6", "space_group": "R3", "property": "point defect", "of": {"defect": "N on S's site", "site": ["S", "9b", 0.0015, 0.69, 0.5972]}, "method": {"name": "HSE06 supercell at one k-point, with the atoms held where r²SCAN left them after a search in PBEsol, and corrected for its size", "program": "VASP 6.6.1, with our DFT code for the band gap and the permittivities, and pydefect 0.10.1 for the correction"}, "notes": ["The remaining notes are on the crystal's structure and ground state.", "The gap in r²SCAN is typically 20 to 30% too narrow, by our tests."], "caution": "Some of these results are doubtful; see the notes after them.", "values": {"host_band_gap_eV": 2.4, "stable_charges": [3, 1, -1], "further_charges_may_be_stable": true, "transition_levels": [{"charges": "+3/+1", "above_valence_band_eV": 0.46, "below_conduction_band_eV": 1.95}, {"charges": "+1/-1", "above_valence_band_eV": 0.61, "below_conduction_band_eV": 1.8}]}, "structure": {"cell": {"a": 6.495, "c": 17.626}, "sites": [["Sc", "3a", 0, 0, 0], ["Sc", "3a", 0, 0, 0.1958], ["Sc", "3a", 0, 0, 0.5049], ["In", "3a", 0, 0, 0.7017], ["S", "9b", 0.0015, 0.69, 0.5972], ["S", "9b", 0.0107, 0.3102, 0.0975]], "relaxed_in": "r²SCAN", "starting_structure": "a calculated one from the Alexandria database"}, "ground_state": {"method": "r²SCAN", "program": "our DFT code", "energy_above_hull_meV_per_atom": 45, "magnetic_order": "none"}, "notes_on_the_results": {"notes": ["Charges from +3 to −1 were calculated, in a supercell of 50 atoms whose images lie 9.5 Å apart. There, at one mean-value k-point, away from Γ, VASP relaxed 19 defect structures with PBEsol, and then, with r²SCAN, the best at each charge that the defect held. A relaxation stops, often at its first step in the second functional, once it is predicted to gain under 4 meV more in the first or 8 meV in the second, and that gain is counted. One that runs out of steps may have up to 50 meV left. The size correction (after Kumagai and Oba) uses a static permittivity of 20 to 23 by axis. Of two sites it is on the one that is lowest at a charge of −1, by 0.12 eV in PBEsol. Its other charges were started only there, and on another site its levels may differ.", "VASP then ran HSE06 on five of the defect's structures and on the perfect cell, with the atoms held. Those are the states that were stable in r²SCAN or might become so, and the hybrid hasn't tested any other charge. The valence-band top is the perfect cell's highest level, moved by r²SCAN's step from its k-point to the true top, and the gap of 2.4 eV is HSE06's by our DFT code.", "As the Fermi level rises through the gap, the defect's charge goes from +3 to +1, then −1. (+3/+1) lies 0.46 eV above the valence-band top and 1.95 eV below the conduction-band bottom. It takes more than one electron at once, but there the charge +2 lies 0.09 eV higher, so near that a negative U isn't shown. (+1/−1) lies 0.61 eV above the valence-band top and 1.80 eV below the conduction-band bottom. It takes more than one electron at once (negative U), and there the charge 0 lies 0.28 eV higher.", "Counting from the valence-band top, the study from r²SCAN's energies, in the same gap, has (+3/+1) at 0.35 eV; (+1/−1) at 0.46 eV.", "At a charge of −1, it has 3 Sc at 2.02 to 2.06 Å, where S had 3 Sc at 2.55 to 2.59 Å and 1 In at 2.73 Å (of which 1 In is now 3.04 Å away). At a charge of +1, it has 1 S at 1.77 Å, 2 Sc at 2.22 to 2.25 Å and 1 In at 2.23 Å, where S had 3 Sc at 2.55 to 2.59 Å and 1 In at 2.73 Å (of which 1 Sc is now 4.29 Å away), and lies 1.5 Å off the site. At a charge of +3, it has 2 S at 1.77 to 1.80 Å, 1 In at 2.18 Å and 1 Sc at 2.44 Å, where S had 3 Sc at 2.55 to 2.59 Å and 1 In at 2.73 Å (of which 2 Sc are now 3.51 to 5.02 Å away), and lies 2.2 Å off the site.", "At a charge of +3 it has moved so far that it is really an interstitial beside a vacancy. Only the nearest neighbours are listed, so longer bonds may be left out.", "HSE06 often makes so wide a gap too narrow, by a few tenths of an eV or, in the widest, by over 2 eV, so levels may lie further from one edge or both than is given, and one just inside the true gap may be missed."], "on_the_method": {"known_error": "Only two deep acceptors' levels were checked, which were 0.06 and 0.13 eV deeper than measured."}}, "run_times": {"this_property": ["Our DFT code, r²SCAN single point (10 atoms, 50 k-points): 7 s on 4 vCPUs (Intel Xeon 6975P-C).", "Our DFT code, HSE06 single point with band energies (10 atoms, 50 k-points, bands at 2 k-points): 57 s on 16 vCPUs (AMD EPYC).", "Our DFT code, r²SCAN single point with band energies (10 atoms, 98 k-points, bands at 4 k-points): 12 s on 4 vCPUs (Intel Xeon Platinum 8259CL).", "Our DFT code, r²SCAN DFPT Γ-point phonons, permittivity and Born charges with their ground state (10 atoms, 81 k-points, further k-points of its own for the field's response): 5 s on one H100 GPU.", "pydefect, finite-size charge corrections, 33 runs: 2 to 5 s each on 4 vCPUs (AMD EPYC), summing to 88 s.", "Its runs, timed or not, include those on the perfect crystal, and the semilocal search for the defect's structures."]}}